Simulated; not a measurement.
{"series": "Guests making the same hops into vacancies of amorphous TiN, in which only the guest changes", "guest": "Ti", "host": "amorphous TiN", "what": "One Ti atom on a site of Ti, hopping into a vacancy of that site's element beside it. A real glass needn't diffuse by vacancies, which can close up, above all when it's warm.", "method": "Plane-wave PAW DFT in our DFT code, in neutral cells at the host's own lattice, with a Gaussian smearing of 0.1 eV and no vibrational terms. r²SCAN relaxed the atoms to about 0.025 eV/Å, and ran climbing-image elastic bands to 0.06, at the one k-point (¼, ¼, ¼) and without the program's default test that a top has only one unstable direction. Its energies are single points with a search for lower electronic states, on a shifted 2×2×2 mesh, with a smooth cutoff centred on 510 eV, and are extrapolated to no smearing. PBEsol and RPBE have the same structures, scaled to the host's volume in that functional, with no relaxation or search of their own, so a very low barrier can come out negative. They start from r²SCAN's state, or for a foreign guest from V to Ni afresh, with a moment on it.", "search": "The learned potential PET-MAD-S 1.6 tried 16 random vacancies, each with up to three of its nearest like atoms. 15 stayed open at both ends of a hop with a barrier, and each took its easiest such hop. r²SCAN ran 8 of them for the host's own atom, and these are among those that it confirmed. So they aren't a fair sample of all its sites, and probably favour that atom over a guest. A guest starts from that atom's band. The potential also relaxed three bowed paths for it, and r²SCAN ran the lowest that went another way, if that was about as low. Other neighbours' hops, and the vacancy's way back round the guest, weren't tried.", "definitions": "The substitution energy is that of exchanging a host atom for the guest, with both elements as reservoirs. It and the binding count from any lower state to which the host relaxed once its atom was put back (host_settled_by_eV). A vacancy's formation energy is against its own element too. The binding is positive where the guest makes the vacancy cheaper to form. The barrier is the path's top over its start. The activation over the host's own atom is the guest's barrier, less that atom's on the same hop and less the binding. An element's reference is its crystal, relaxed in each functional: hexagonal close-packed Ti. A rate is (kT/h) exp(−barrier/kT), with that prefactor assumed, for a guest that is already at the start. It ignores the hop back, and so is no rate of diffusion. Neighbours lie within 0.45 Å of the sum of the two covalent radii. Charges and volumes are Bader's, and are null where the program warned of unstable basins at or beside the guest, and for Be, whose charges proved erratic. Moments are Hirshfeld's, and in a host that is otherwise no magnet a small one on the cell alone may be an artefact. atoms_near lists those within 3.6 Å of the guest, by their x, y and z from it in Å. band is at the one k-point, and gives each image's distance of the guest from its start in Å, and its energy in eV. Of the other bands, an unfinished one was usually stopped as too high, so its top is no saddle, and one to no well ends under 0.05 eV below its top. band's_warnings are the program's own codes. estimated_change_at_a_relaxed_volume_eV comes from the pressures and the bulk modulus, and isn't included in any value.", "lab_check": "This sort of host hasn't been checked. In metallic glasses, changes between guests in the main method's mean activation over the host's own atom missed those in measured activation energies of diffusion by 105% of their size.", "known_errors": "Sites differ, and one guest's barriers in one host scatter by a median 60% of their mean. A missed path leaves a barrier too high. Twice as many bowed paths from another seed moved 48 barriers by a mean of 0.000 eV (0.0% of their mean size). Going from the one k-point to the mesh moved 1309 barriers of voids and vacancies by a mean of 0.05 eV (5% of their mean size), and a 3×3×3 mesh then moved 16 voids' barriers by a mean of 0.02 eV (1% of their mean size). VASP's r²SCAN, on the same structures, differed from 23 barriers by a mean of 0.005 eV (0.5% of their mean size). The test of a top's order left 13 voids' barriers unchanged, 12 of them in metallic glasses. Three more, in trial cells of nitrides, gave no comparison, as the repeat found a lower start. No larger cell was tried.", "the_host": {"cells": "2 periodic cells with no surface, chosen from four or five for a low energy and no strong Bragg peak, though so small a cell can be partly ordered or demixed. Learned potentials quenched them from the melt (PET-MAD-S 1.6 at about 700 and 2000 K/ps), with springs to keep hot anions from pairing. The learned PET-MAD-S 1.6 annealed each briefly and kept whichever of 340 or more local disturbances, swaps of unlike atoms among them, lowered it, and r²SCAN relaxed it to about zero stress. Such a glass can still settle further, and a deposited film can be more porous, less pure or crystalline.", "atoms_in_a_cell": {"N": 60, "Ti": 60}, "in_r²SCAN_without_spin": {"density_g_cm3": 4.77, "one_cell's_rough_bulk_modulus_GPa": 200, "states_at_the_Fermi_level_per_eV_and_atom": 0.4, "mean_Bader_charges_e": {"N": -1.73, "Ti": 1.73}}}, "over_the_hops": {"on_Ti_sites": {"barrier_eV": {"count": 4, "mean": {"r²SCAN": 1.34, "PBEsol": 1.39, "RPBE": 1.15}, "r²SCAN's_range": [0.94, 2.2], "r²SCAN's_standard_error": 0.29, "methods'_agreement_beyond_0.05_eV": {"on_each_member's_sign": {"agree": 4, "disagree": 0}, "on_each_pair's_order": {"agree": 5, "disagree": 0, "too_close_to_tell": 1}}}}}, "hops": [{"hop": 1, "cell": 1, "between_sites_of": "Ti", "barrier_eV": {"r²SCAN": 0.94, "PBEsol": 0.95, "RPBE": 0.81}, "end_over_start_eV": {"r²SCAN": 0.64, "PBEsol": 0.58, "RPBE": 0.56}, "log10_of_the_hop's_rate_per_s": {"100 °C": {"r²SCAN": 0.2, "PBEsol": 0.1, "RPBE": 2.0, "spread": 1.9}, "400 °C": {"r²SCAN": 6.1, "PBEsol": 6.1, "RPBE": 7.1, "spread": 1.0}}, "in_r²SCAN": {"at_the_start": {"neighbours": {"N": {"count": 5, "shortest_Å": 1.99, "mean_Å": 2.09}, "Ti": {"count": 8, "shortest_Å": 2.72, "mean_Å": 3.09}}, "charge_e": 1.91, "volume_Å³": 8.7, "moment_μB": 0.0}, "at_the_top": {"neighbours": {"N": {"count": 3, "shortest_Å": 1.89, "mean_Å": 1.93}, "Ti": {"count": 9, "shortest_Å": 2.72, "mean_Å": 3.22}}, "charge_e": 1.84, "volume_Å³": 9.6, "moment_μB": 0.0, "atoms_near": "N 0.18 1.86 0.30; N 1.44 -0.77 -1.03; N -1.77 -0.33 0.80; Ti -1.51 1.52 1.68; N -1.58 0.63 -2.26; N 1.67 -0.92 2.10; N -0.36 -2.70 0.87; Ti 0.41 -2.72 -0.94; Ti -2.97 0.27 -0.85; Ti 3.02 -1.01 0.57; Ti 2.68 0.77 -1.65; Ti -2.18 -2.46 0.11; Ti -0.87 -1.13 -3.06; N -0.06 1.27 3.14; N -2.67 2.15 0.05; Ti 0.79 3.38 -0.81; Ti 0.76 2.84 2.01; N -1.33 -2.80 -1.82"}, "moving_most_across_the_top": "the guest", "at_the_end": {"neighbours": {"N": {"count": 4, "shortest_Å": 1.96, "mean_Å": 2.09}, "Ti": {"count": 10, "shortest_Å": 2.66, "mean_Å": 3.11}}, "charge_e": 1.6, "volume_Å³": 10.1, "moment_μB": 0.0}, "jump_Å": 2.43, "neighbours_left_behind": 8, "other_atoms_that_moved_over_1_Å": [], "band": [[0.0, 0.0], [0.2, 0.21], [0.8, 0.92], [1.4, 0.11], [1.6, 0.03], [2.0, 0.58], [2.4, 0.68]], "band's_warnings": ["neb_end_point"], "moved_with_spin": false, "rise_in_the_cell's_pressure_from_start_to_top_GPa": 0.3, "estimated_change_at_a_relaxed_volume_eV": {"barrier": 0.0}}}, {"hop": 2, "cell": 1, "between_sites_of": "Ti", "barrier_eV": {"r²SCAN": 1.05, "PBEsol": 1.15, "RPBE": 0.8}, "end_over_start_eV": {"r²SCAN": -0.19, "PBEsol": -0.18, "RPBE": -0.31}, "vacancy's_formation_energy_with_no_guest_eV": {"r²SCAN": 2.95, "PBEsol": 3.41, "RPBE": 2.58}, "log10_of_the_hop's_rate_per_s": {"100 °C": {"r²SCAN": -1.3, "PBEsol": -2.6, "RPBE": 2.0, "spread": 4.6}, "400 °C": {"r²SCAN": 5.3, "PBEsol": 4.6, "RPBE": 7.1, "spread": 2.5}}, "in_r²SCAN": {"at_the_start": {"neighbours": {"N": {"count": 5, "shortest_Å": 1.99, "mean_Å": 2.2}, "Ti": {"count": 10, "shortest_Å": 2.8, "mean_Å": 3.17}}, "charge_e": 1.68, "volume_Å³": 10.2, "moment_μB": 0.0, "atoms_near": "N 1.20 1.34 -0.86; N -0.23 -1.17 -1.62; N 0.67 -1.59 1.35; N -1.51 1.58 0.75; N -2.08 -1.32 0.55; Ti -0.49 -2.75 -0.15; Ti -0.60 1.40 2.56; Ti -1.21 -1.54 2.28; Ti 0.33 0.31 -3.07; Ti 2.58 -1.61 0.62; Ti -2.94 0.36 1.05; Ti 2.42 1.87 1.03; Ti 2.95 0.46 -1.36; Ti 1.35 -2.32 -2.18"}, "at_the_top": {"neighbours": {"N": {"count": 3, "shortest_Å": 1.87, "mean_Å": 1.91}, "Ti": {"count": 8, "shortest_Å": 2.9, "mean_Å": 3.25}}, "charge_e": 1.8, "volume_Å³": 10.9, "moment_μB": 0.0}, "moving_most_across_the_top": "the guest", "at_the_end": {"neighbours": {"N": {"count": 5, "shortest_Å": 1.95, "mean_Å": 2.1}, "Ti": {"count": 10, "shortest_Å": 2.7, "mean_Å": 3.24}}, "charge_e": 1.85, "volume_Å³": 9.2, "moment_μB": 0.0}, "jump_Å": 2.61, "neighbours_left_behind": 10, "other_atoms_that_moved_over_1_Å": [], "band": [[0.0, 0.0], [0.2, 0.24], [0.5, 0.47], [1.0, 0.33], [1.3, 0.61], [1.7, 1.14], [2.4, 0.16], [2.6, -0.09]], "moved_with_spin": false, "rise_in_the_cell's_pressure_from_start_to_top_GPa": 1.5, "estimated_change_at_a_relaxed_volume_eV": {"barrier": -0.03}}}, {"hop": 3, "cell": 2, "between_sites_of": "Ti", "barrier_eV": {"r²SCAN": 2.2, "PBEsol": 2.25, "RPBE": 1.92}, "end_over_start_eV": {"r²SCAN": 0.1, "PBEsol": 0.15, "RPBE": 0.0}, "vacancy's_formation_energy_with_no_guest_eV": {"r²SCAN": 2.98, "PBEsol": 3.53, "RPBE": 2.64}, "log10_of_the_hop's_rate_per_s": {"100 °C": {"r²SCAN": -16.8, "PBEsol": -17.6, "RPBE": -13.1, "spread": 4.5}, "400 °C": {"r²SCAN": -3.3, "PBEsol": -3.7, "RPBE": -1.2, "spread": 2.5}}, "in_r²SCAN": {"at_the_start": {"neighbours": {"N": {"count": 5, "shortest_Å": 1.96, "mean_Å": 2.05}, "Ti": {"count": 11, "shortest_Å": 3.02, "mean_Å": 3.25}}, "charge_e": 1.96, "volume_Å³": 8.4, "moment_μB": 0.0, "atoms_near": "N -1.76 -0.86 0.12; N 0.76 -1.68 0.68; N -0.42 1.24 1.48; N -0.47 0.33 -2.07; N 1.62 1.35 -0.58; Ti -1.12 -2.77 0.46; Ti 0.23 2.32 -1.99; Ti 0.11 3.00 0.74; N -0.44 -2.48 -1.82; Ti 1.42 -2.69 -1.01; Ti 2.53 -1.42 1.39; Ti -2.43 -1.24 -1.75; Ti 0.27 -1.13 -3.07; Ti 2.80 1.36 1.06; Ti -2.28 1.36 1.98; Ti 0.82 1.30 3.12; Ti 3.10 0.07 -1.64"}, "at_the_top": {"neighbours": {"N": {"count": 3, "shortest_Å": 1.84, "mean_Å": 1.88}, "Ti": {"count": 10, "shortest_Å": 2.82, "mean_Å": 3.26}}, "charge_e": 1.88, "volume_Å³": 9.7, "moment_μB": 0.0, "cell's_moment_μB": 0.4}, "moving_most_across_the_top": "the guest", "at_the_end": {"neighbours": {"N": {"count": 6, "shortest_Å": 1.96, "mean_Å": 2.1}, "Ti": {"count": 9, "shortest_Å": 2.85, "mean_Å": 3.05}}, "charge_e": 1.97, "volume_Å³": 7.8, "moment_μB": 0.0, "cell's_moment_μB": 0.6}, "jump_Å": 2.2, "neighbours_left_behind": 9, "other_atoms_that_moved_over_1_Å": [], "band": [[0.0, 0.0], [0.0, 0.11], [0.1, 0.13], [0.1, 0.2], [0.6, 1.35], [1.1, 2.17], [1.6, 1.29], [1.9, 0.44], [2.2, 0.09], [2.2, 0.06]], "moved_with_spin": false, "rise_in_the_cell's_pressure_from_start_to_top_GPa": 1.28, "estimated_change_at_a_relaxed_volume_eV": {"barrier": 0.0}}}, {"hop": 4, "cell": 2, "between_sites_of": "Ti", "barrier_eV": {"r²SCAN": 1.16, "PBEsol": 1.21, "RPBE": 1.05}, "end_over_start_eV": {"r²SCAN": -0.21, "PBEsol": -0.18, "RPBE": -0.16}, "vacancy's_formation_energy_with_no_guest_eV": {"r²SCAN": 2.35, "PBEsol": 2.69, "RPBE": 1.91}, "log10_of_the_hop's_rate_per_s": {"100 °C": {"r²SCAN": -2.8, "PBEsol": -3.4, "RPBE": -1.3, "spread": 2.1}, "400 °C": {"r²SCAN": 4.5, "PBEsol": 4.1, "RPBE": 5.3, "spread": 1.2}}, "in_r²SCAN": {"at_the_start": {"neighbours": {"N": {"count": 4, "shortest_Å": 1.87, "mean_Å": 1.92}, "Ti": {"count": 8, "shortest_Å": 2.82, "mean_Å": 3.11}}, "charge_e": 1.86, "volume_Å³": 9.2, "moment_μB": 0.0}, "at_the_top": {"neighbours": {"N": {"count": 3, "shortest_Å": 1.83, "mean_Å": 1.88}, "Ti": {"count": 9, "shortest_Å": 2.87, "mean_Å": 3.25}}, "charge_e": 1.83, "volume_Å³": 10.1, "moment_μB": 0.0, "cell's_moment_μB": 0.8, "atoms_near": "N -0.89 -1.38 -0.82; N -0.62 1.60 0.80; N 1.88 -0.26 -0.18; N 0.30 1.00 -2.56; Ti 1.97 1.22 -1.69; N -0.41 -0.56 3.03; Ti -0.98 1.19 2.70; Ti 0.96 2.72 1.24; Ti 2.07 -1.85 -1.57; Ti -0.44 -3.19 -0.14; Ti -2.81 -1.71 -0.18; Ti 3.07 0.26 1.38; Ti -1.19 -1.82 -2.73; Ti -0.45 2.83 -2.02; N -2.42 -0.17 -2.55; N 1.41 3.13 -0.82"}, "moving_most_across_the_top": "the guest", "at_the_end": {"neighbours": {"N": {"count": 5, "shortest_Å": 1.97, "mean_Å": 2.14}, "Ti": {"count": 10, "shortest_Å": 2.79, "mean_Å": 3.17}}, "charge_e": 1.75, "volume_Å³": 9.4, "moment_μB": 0.0, "cell's_moment_μB": 0.3}, "jump_Å": 2.07, "neighbours_left_behind": 5, "other_atoms_that_moved_over_1_Å": [], "band": [[0.0, 0.0], [0.0, 0.03], [0.1, -0.02], [0.1, 0.27], [0.2, 0.57], [0.7, 1.13], [1.2, 0.77], [1.6, 0.58], [1.9, -0.12], [2.1, -0.27]], "band's_warnings": ["neb_end_point"], "moved_with_spin": false, "rise_in_the_cell's_pressure_from_start_to_top_GPa": 0.58, "estimated_change_at_a_relaxed_volume_eV": {"barrier": -0.01}}}], "run_times": ["r²SCAN relaxations and elastic bands in our DFT code, for a hop into a vacancy, 4 runs (119 atoms): 20 to 43 s each on one H200.", "searches for lower electronic states, and single points in r²SCAN, PBEsol and RPBE, in our DFT code, 6 runs (119 to 120 atoms): 33 to 145 s each on one H200.", "r²SCAN relaxation of an element's crystal in our DFT code (2 atoms): 12 s on 8 vCPUs (AMD EPYC).", "PBEsol relaxation of an element's crystal in our DFT code (2 atoms): 8 s on 8 vCPUs (AMD EPYC).", "RPBE relaxation of an element's crystal in our DFT code (2 atoms): 8 s on 8 vCPUs (AMD EPYC)."]}